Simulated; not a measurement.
{"formula": "CrUSe3", "space_group": "Pnma", "property": "orbital make-up of the electronic states", "method": {"name": "r²SCAN, with Löwdin's projections of the states", "program": "our DFT code", "known_error": "In our tests on 61 crystals, our DFT code and VASP agreed within 0.05 eV on a centre and 1 point on a share nine times in ten, but another choice of orbitals often changes a share by 10 to 60% of itself, and typically moves a centre by 0.1 eV, or by 0.3 for an early metal's d and 0.7 for a metal's p."}, "notes": ["Our DFT code projects the states on free atoms' orbitals, made orthogonal by Löwdin's method, and our own script averages over energy, so counts and shares are approximate.", "A shell's centre is the mean energy of the middle 80% of its filled states, over all its element's atoms, and its marks are the means around their 10% and 90% points. Its count includes its share of the bonds, so a formally empty shell has one too.", "Energies are from the Fermi level, and states are counted down to −12 eV, or −17 for Cr 3d, U 6d and Se 4p. A shell may have gaps between its marks, so its centre is a mean and needn't be a level. Weight in a distant band can pull a mark far out, and the centre too.", "In reality the 5f states of U are much changed by spin–orbit coupling and by correlation, which are left out, so their figures are only a rough guide.", "Densities of states are of both spins, and are converged to about 5%, except beside narrow peaks and in dips. Those at the Fermi level are averaged over about 0.1 eV, so beside a steep edge they take in its tail.", "The rest of the states lies in shells that aren't named, such as most elements' outer s, or in no orbital, as between the atoms. Most metals' empty p shells aren't projected on, so their neighbours' counts and shares take in part of that weight.", "The d shell of U is wide enough to take in part of the neighbours' states, so its weight in the filled states and at the Fermi level can be too high.", "These states are calculated without spin–orbit coupling, which would split Se 4p.", "The remaining notes are on the crystal's structure and ground state.", "A partly filled 5f shell has several states in r²SCAN, and a calculation can end in one that is up to 0.1 eV per atom above the lowest, with another gap and another ranking of the magnetic orders.", "The ground state's moments on uranium are the spins alone, without the orbital moments that spin–orbit coupling brings. The real moments on uranium, and their order, may be quite different, or they may vanish.", "r²SCAN puts the filled 5f levels of uranium too high and the empty ones too low, which can close a gap, and then makes its magnetic order unreliable.", "Without a U, r²SCAN can turn an insulating sulfide or selenide with moments into a metal, as r²SCAN did GaV₄S₈ in our tests, though most such metals had no gap in HSE06 either.", "r²SCAN can give a metal moments that are too large, or that the real one lacks, and can choose the wrong order."], "values": {"filled_shells": {"Cr 3d": {"electrons_per_atom": 4.8, "centre_eV": -2.55, "lower_mark_eV": -4.7, "upper_mark_eV": -1.0}, "U 6d": {"electrons_per_atom": 2.2, "centre_eV": null, "lower_mark_eV": null, "upper_mark_eV": -2.0}, "U 5f": {"electrons_per_atom": 3.0, "centre_eV": -0.74, "lower_mark_eV": -2.6, "upper_mark_eV": -0.2}, "Se 4p": {"electrons_per_atom": 4.5, "centre_eV": -3.45, "lower_mark_eV": -5.3, "upper_mark_eV": -1.7}}, "states_at_the_fermi_level_per_eV_per_atom": 0.46, "mean_states_per_eV_per_atom_in_ranges_from_the_fermi_level": {"−1.5 to 0 eV": 0.59, "−0.3 to 0 eV": 0.53, "0 to 0.3 eV": 0.42, "0 to 1.5 eV": 0.75}, "shares_at_the_fermi_level_percent": {"U 5f": 62, "Cr 3d": 15, "Se 4p": 15, "U 6d": 4, "the rest": 3}, "states_at_the_fermi_level_per_eV_per_atom_of_its_element": {"Cr 3d": 0.35, "U 6d": 0.1, "U 5f": 1.43, "Se 4p": 0.12}}, "structure": {"cell": {"a": 7.429, "b": 9.467, "c": 6.463}, "sites": [["Cr", "4a", 0, 0, 0], ["U", "4c", 0.114, 0.25, 0.4439], ["Se", "4c", 0.4624, 0.25, 0.637], ["Se", "8d", 0.1799, 0.5563, 0.6661]], "relaxed_in": "r²SCAN", "starting_structure": "a calculated one from the Materials Project"}, "ground_state": {"method": "r²SCAN", "program": "our DFT code", "energy_above_hull_meV_per_atom": 0, "magnetic_order": "ferromagnetic"}, "notes_on_the_results": {"notes": ["Part of U 6d lies far down, among the s bands, which pull its lower mark down to −13.4 eV, and can pull its centre too, which comes out at −5.03 eV, so neither is given as a value.", "Within 1.5 eV of the Fermi level the density of states, per eV and atom and averaged over about 0.1 eV, is highest (1.80) at +1.30 eV. Within 1.5 eV of the Fermi level it is lowest (0.025) at −0.85 eV."]}, "run_times": {"this_property": ["Our DFT code, r²SCAN single point with density of states (20 atoms, 120 k-points, 630-point k-mesh for the density of states, spin-polarised): 4.3 min on 16 vCPUs (AMD EPYC)."]}}